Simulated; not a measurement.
{"formula": "NbFeIr2", "space_group": "P4/mmm", "property": "magnetic moments under pressure", "method": {"name": "r²SCAN, from cells of slightly less and more volume with the shape and atoms relaxed, at 0 K", "program": "dft", "known_error": "In our tests of r²SCAN on three strongly magnetic metals, the net moment's fall with pressure was within 12% of the measured one in two of them, but three times too small in YFe₂, and in 29 crystals whose d ln m/d ln V was 1 or more, another meta-GGA found no magnetic order in half, and typically differed by a factor of two in the rest."}, "notes": ["The values leave out spin–orbit coupling.", "The remaining notes are on the crystal's structure and ground state.", "r²SCAN puts the magnetic metals Cr, Fe and Co too low in energy beside many of their compounds, so one that has been made can seem unstable, most of all where that element is among its competing phases.", "r²SCAN can give a metal moments that are too large, or that the real one lacks, and can choose the wrong order."], "structure": {"cell": {"a": 3.953, "c": 3.699}, "sites": [["Nb", "1a", 0, 0, 0], ["Fe", "1c", 0.5, 0.5, 0], ["Ir", "2e", 0, 0.5, 0.5]], "relaxed_in": "r²SCAN", "starting_structure": "a calculated one from the Alexandria database"}, "values": {"log_moment_slope_with_log_volume": 1.18, "hydrostatic_bulk_modulus_GPa": 263}, "ground_state": {"method": "r²SCAN", "program": "dft", "energy_above_hull_meV_per_atom": 36, "magnetic_order": "antiferromagnetic"}, "notes_on_the_results": {"notes": ["With 2% less and more volume (steps of 0.02 in ln V), and the shape and atoms relaxed, in the same magnetic order, the pressure changes by +5.51 and −5.02 GPa, which is a bulk modulus of 263 GPa. Each 1% of volume changes a by 0.37% and c by 0.25%.", "The integral of the spin density's size, which is 0.81 μB per atom, changes by −2.41% when squeezed and by +2.32% when stretched, so d ln m/d ln V is 1.18."]}, "run_times": {"this_property": ["r²SCAN relaxation in a fixed cell, 5 runs (8 atoms, 784 k-points, spin-polarised, 1 step): 7 to 21 s each on 16 vCPUs, summing to 62 s."]}}